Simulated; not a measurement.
{"series": "A free film of tetragonal (P4₂/nmc) ZrO2 with (101) faces, at its crystal's own lattice, bare", "what_changes": "the thickness", "about": "These values are gathered from the members' own records, and the series may have further members that aren't given here. A pair of members is compared in the methods that have both. The methods disagree on it if two put it in opposite orders, each by more than any stated margin, and it's otherwise too close to tell if one is within that margin. Signs are counted likewise. A percentage is null where the mean size is within the margin. Agreement between methods doesn't show that they're right.", "quantities": [{"quantity": "the mean surface energy of its two faces, in J/m²", "methods_and_checks": ["Single points, in VASP unless another code is named, on r²SCAN+rVV10 structures that the learned potential PET-MAD searched, at 0 K with static nuclei. One-shot HSE06 is HSE06's energy and levels on r²SCAN+rVV10's orbitals, without self-consistency. r²SCAN+rVV10's bare surface energies, as means over Wulff shapes, against 17 measured on oxides, nearly all by calorimetry on powders: 28% off on average (our mark is 25%), and 7 are too large in size; the changes between them are 79% off (mark 50%), and 37 of 49 go the right way. This missed our marks. The measurements disagree too: monoclinic ZrO2 has 3.45 J/m² by its heat of solution (Radha et al., 2009), and 1.93 by that of adsorbing water (Drazin and Castro, 2015). r²SCAN+rVV10's shifts of the outer atoms, against 18 from diffraction on TiO2, Al2O3, MgO and ZnO: 64% off on average (our mark is 40%), and 12 are too large in size; 16 of 18 have the right sign. This missed our marks. A search with twice the effort, from another seed, found a lower form, by over 0.02 J/m², in 0 of 40 bare films that keep their phase. The largest gain was 0.00 J/m², or 0% of their mean surface energy. The records give the forms so found, but a film with no such start may have missed as much."], "members": [{"member": "2 layers", "r²SCAN+rVV10": 1.393, "r²SCAN": 1.182, "PBEsol": 1.139, "LDA": 1.363, "one-shot HSE06": 1.107, "HSE06": 1.105}, {"member": "3 layers", "r²SCAN+rVV10": 1.447, "r²SCAN": 1.227, "PBEsol": 1.182, "LDA": 1.407, "one-shot HSE06": 1.149, "HSE06": 1.148}, {"member": "4 layers", "r²SCAN+rVV10": 1.457, "r²SCAN": 1.236, "PBEsol": 1.189, "LDA": 1.41, "one-shot HSE06": 1.157, "HSE06": 1.155}, {"member": "5 layers", "r²SCAN+rVV10": 1.461, "r²SCAN": 1.239, "PBEsol": 1.191, "LDA": 1.411, "one-shot HSE06": 1.16}, {"member": "6 layers", "r²SCAN+rVV10": 1.463, "r²SCAN": 1.24, "PBEsol": 1.192, "LDA": 1.412, "one-shot HSE06": 1.162}, {"member": "8 layers", "r²SCAN+rVV10": 1.463, "r²SCAN": 1.239, "PBEsol": 1.192, "LDA": 1.412, "one-shot HSE06": 1.161}, {"member": "10 layers", "r²SCAN+rVV10": 1.463, "r²SCAN": 1.237, "PBEsol": 1.194, "LDA": 1.421, "one-shot HSE06": 1.162}], "agreement": {"margin": 0.02, "all methods": {"on_each_member's_sign": {"agree": 7, "disagree": 0}, "on_each_pair's_order": {"agree": 6, "disagree": 0, "too_close_to_tell": 15}}, "r²SCAN against r²SCAN+rVV10": {"on_each_member's_sign": {"agree": 7, "disagree": 0}, "on_each_pair's_order": {"agree": 6, "disagree": 0, "too_close_to_tell": 15}, "mean_difference": -0.221, "mean_absolute_difference_as_percent_of_the_mean_size": 15.2, "mean_absolute_difference_in_changes_between_members_as_percent_of_their_mean_size": 22.2}, "PBEsol against r²SCAN+rVV10": {"on_each_member's_sign": {"agree": 7, "disagree": 0}, "on_each_pair's_order": {"agree": 6, "disagree": 0, "too_close_to_tell": 15}, "mean_difference": -0.267, "mean_absolute_difference_as_percent_of_the_mean_size": 18.4, "mean_absolute_difference_in_changes_between_members_as_percent_of_their_mean_size": 26.2}, "LDA against r²SCAN+rVV10": {"on_each_member's_sign": {"agree": 7, "disagree": 0}, "on_each_pair's_order": {"agree": 6, "disagree": 0, "too_close_to_tell": 15}, "mean_difference": -0.0444, "mean_absolute_difference_as_percent_of_the_mean_size": 3.1, "mean_absolute_difference_in_changes_between_members_as_percent_of_their_mean_size": 37.5}, "one-shot HSE06 against r²SCAN+rVV10": {"on_each_member's_sign": {"agree": 7, "disagree": 0}, "on_each_pair's_order": {"agree": 6, "disagree": 0, "too_close_to_tell": 15}, "mean_difference": -0.298, "mean_absolute_difference_as_percent_of_the_mean_size": 20.6, "mean_absolute_difference_in_changes_between_members_as_percent_of_their_mean_size": 22.2}, "HSE06 against r²SCAN+rVV10": {"on_each_member's_sign": {"agree": 3, "disagree": 0}, "on_each_pair's_order": {"agree": 2, "disagree": 0, "too_close_to_tell": 1}, "mean_difference": -0.296, "mean_absolute_difference_as_percent_of_the_mean_size": 20.7, "mean_absolute_difference_in_changes_between_members_as_percent_of_their_mean_size": 21.9}}}, {"quantity": "the film's energy over the compound's usual crystal, in meV per cation", "methods_and_checks": ["Single points, in VASP unless another code is named, on r²SCAN+rVV10 structures that the learned potential PET-MAD searched, at 0 K with static nuclei. One-shot HSE06 is HSE06's energy and levels on r²SCAN+rVV10's orbitals, without self-consistency. r²SCAN+rVV10's bare surface energies, as means over Wulff shapes, against 17 measured on oxides, nearly all by calorimetry on powders: 28% off on average (our mark is 25%), and 7 are too large in size; the changes between them are 79% off (mark 50%), and 37 of 49 go the right way. This missed our marks. The measurements disagree too: monoclinic ZrO2 has 3.45 J/m² by its heat of solution (Radha et al., 2009), and 1.93 by that of adsorbing water (Drazin and Castro, 2015). r²SCAN+rVV10's shifts of the outer atoms, against 18 from diffraction on TiO2, Al2O3, MgO and ZnO: 64% off on average (our mark is 40%), and 12 are too large in size; 16 of 18 have the right sign. This missed our marks. A search with twice the effort, from another seed, found a lower form, by over 0.02 J/m², in 0 of 40 bare films that keep their phase. The largest gain was 0.00 J/m², or 0% of their mean surface energy. The records give the forms so found, but a film with no such start may have missed as much."], "members": [{"member": "2 layers", "r²SCAN+rVV10": 1049.6, "r²SCAN": 918.2, "PBEsol": 887.1, "LDA": 1021.7, "one-shot HSE06": 882.1, "HSE06": 879.7}, {"member": "3 layers", "r²SCAN+rVV10": 745.5, "r²SCAN": 660.3, "PBEsol": 637.8, "LDA": 720.0, "one-shot HSE06": 640.3, "HSE06": 638.2}, {"member": "4 layers", "r²SCAN+rVV10": 577.8, "r²SCAN": 518.1, "PBEsol": 500.3, "LDA": 554.9, "one-shot HSE06": 507.2, "HSE06": 505.1}, {"member": "5 layers", "r²SCAN+rVV10": 475.5, "r²SCAN": 431.3, "PBEsol": 416.7, "LDA": 455.2, "one-shot HSE06": 425.8}, {"member": "6 layers", "r²SCAN+rVV10": 406.8, "r²SCAN": 373.1, "PBEsol": 360.6, "LDA": 388.7, "one-shot HSE06": 371.4}, {"member": "8 layers", "r²SCAN+rVV10": 320.3, "r²SCAN": 299.6, "PBEsol": 290.1, "LDA": 305.1, "one-shot HSE06": 302.5}, {"member": "10 layers", "r²SCAN+rVV10": 268.4, "r²SCAN": 255.3, "PBEsol": 248.1, "LDA": 256.4, "one-shot HSE06": 261.5}], "agreement": {"margin": 3.0, "all methods": {"on_each_member's_sign": {"agree": 7, "disagree": 0}, "on_each_pair's_order": {"agree": 21, "disagree": 0}}, "r²SCAN against r²SCAN+rVV10": {"on_each_member's_sign": {"agree": 7, "disagree": 0}, "on_each_pair's_order": {"agree": 21, "disagree": 0}, "mean_difference": -55.4, "mean_absolute_difference_as_percent_of_the_mean_size": 10.1, "mean_absolute_difference_in_changes_between_members_as_percent_of_their_mean_size": 15.2}, "PBEsol against r²SCAN+rVV10": {"on_each_member's_sign": {"agree": 7, "disagree": 0}, "on_each_pair's_order": {"agree": 21, "disagree": 0}, "mean_difference": -71.9, "mean_absolute_difference_as_percent_of_the_mean_size": 13.1, "mean_absolute_difference_in_changes_between_members_as_percent_of_their_mean_size": 18.2}, "LDA against r²SCAN+rVV10": {"on_each_member's_sign": {"agree": 7, "disagree": 0}, "on_each_pair's_order": {"agree": 21, "disagree": 0}, "mean_difference": -20.3, "mean_absolute_difference_as_percent_of_the_mean_size": 3.7, "mean_absolute_difference_in_changes_between_members_as_percent_of_their_mean_size": 2.2}, "one-shot HSE06 against r²SCAN+rVV10": {"on_each_member's_sign": {"agree": 7, "disagree": 0}, "on_each_pair's_order": {"agree": 21, "disagree": 0}, "mean_difference": -64.7, "mean_absolute_difference_as_percent_of_the_mean_size": 11.8, "mean_absolute_difference_in_changes_between_members_as_percent_of_their_mean_size": 20.6}, "HSE06 against r²SCAN+rVV10": {"on_each_member's_sign": {"agree": 3, "disagree": 0}, "on_each_pair's_order": {"agree": 3, "disagree": 0}, "mean_difference": -117.0, "mean_absolute_difference_as_percent_of_the_mean_size": 14.7, "mean_absolute_difference_in_changes_between_members_as_percent_of_their_mean_size": 20.6}}}, {"quantity": "the film's gap, in eV", "methods_and_checks": ["Single points, in VASP unless another code is named, on r²SCAN+rVV10 structures that the learned potential PET-MAD searched, at 0 K with static nuclei. One-shot HSE06 is HSE06's energy and levels on r²SCAN+rVV10's orbitals, without self-consistency. The crystals' ionisation energies in HSE06, one-shot or self-consistent, against 9 from photoemission on oxides and GaN: 7% off on average (our mark is 10%), and 3 are too large in size; the changes between them are 71% off (mark 50%), and 24 of 27 go the right way. This missed our marks. A search with twice the effort, from another seed, found a lower form, by over 0.02 J/m², in 0 of 40 bare films that keep their phase. The largest gain was 0.00 J/m², or 0% of their mean surface energy. The records give the forms so found, but a film with no such start may have missed as much. One-shot gaps are wider than self-consistent ones by 10% in TiO2, 32% in CeO2, and within 5% of them in our other compounds that had both."], "members": [{"member": "2 layers", "r²SCAN+rVV10": 4.34, "one-shot HSE06": 5.58, "HSE06": 5.46}, {"member": "3 layers", "r²SCAN+rVV10": 4.26, "one-shot HSE06": 5.49, "HSE06": 5.37}, {"member": "4 layers", "r²SCAN+rVV10": 4.23, "one-shot HSE06": 5.46, "HSE06": 5.34}, {"member": "5 layers", "r²SCAN+rVV10": 4.22, "one-shot HSE06": 5.45}, {"member": "6 layers", "r²SCAN+rVV10": 4.21, "one-shot HSE06": 5.44}, {"member": "8 layers", "r²SCAN+rVV10": 4.2, "one-shot HSE06": 5.43}, {"member": "10 layers", "r²SCAN+rVV10": 4.21, "one-shot HSE06": 5.44}], "agreement": {"margin": 0.05, "all methods": {"on_each_member's_sign": {"agree": 7, "disagree": 0}, "on_each_pair's_order": {"agree": 7, "disagree": 0, "too_close_to_tell": 14}}, "one-shot HSE06 against r²SCAN+rVV10": {"on_each_member's_sign": {"agree": 7, "disagree": 0}, "on_each_pair's_order": {"agree": 7, "disagree": 0, "too_close_to_tell": 14}, "mean_difference": 1.23, "mean_absolute_difference_as_percent_of_the_mean_size": 29.1, "mean_absolute_difference_in_changes_between_members_as_percent_of_their_mean_size": 5.6}, "HSE06 against r²SCAN+rVV10": {"on_each_member's_sign": {"agree": 3, "disagree": 0}, "on_each_pair's_order": {"agree": 2, "disagree": 0, "too_close_to_tell": 1}, "mean_difference": 1.11, "mean_absolute_difference_as_percent_of_the_mean_size": 26.0, "mean_absolute_difference_in_changes_between_members_as_percent_of_their_mean_size": 9.1}}}, {"quantity": "the crystal's ionisation energy through the film's faces, as their mean, in eV", "methods_and_checks": ["Single points, in VASP unless another code is named, on r²SCAN+rVV10 structures that the learned potential PET-MAD searched, at 0 K with static nuclei. One-shot HSE06 is HSE06's energy and levels on r²SCAN+rVV10's orbitals, without self-consistency. The crystals' ionisation energies in HSE06, one-shot or self-consistent, against 9 from photoemission on oxides and GaN: 7% off on average (our mark is 10%), and 3 are too large in size; the changes between them are 71% off (mark 50%), and 24 of 27 go the right way. This missed our marks. A search with twice the effort, from another seed, found a lower form, by over 0.02 J/m², in 0 of 40 bare films that keep their phase. The largest gain was 0.00 J/m², or 0% of their mean surface energy. The records give the forms so found, but a film with no such start may have missed as much. One-shot gaps are wider than self-consistent ones by 10% in TiO2, 32% in CeO2, and within 5% of them in our other compounds that had both."], "members": [{"member": "2 layers", "r²SCAN+rVV10": 7.61, "one-shot HSE06": 8.33, "HSE06": 8.31}, {"member": "3 layers", "r²SCAN+rVV10": 7.6, "one-shot HSE06": 8.31, "HSE06": 8.28}, {"member": "4 layers", "r²SCAN+rVV10": 7.6, "one-shot HSE06": 8.31, "HSE06": 8.27}, {"member": "5 layers", "r²SCAN+rVV10": 7.58, "one-shot HSE06": 8.3}, {"member": "6 layers", "r²SCAN+rVV10": 7.57, "one-shot HSE06": 8.29}, {"member": "8 layers", "r²SCAN+rVV10": 7.56, "one-shot HSE06": 8.27}, {"member": "10 layers", "r²SCAN+rVV10": 7.55, "one-shot HSE06": 8.27}], "agreement": {"margin": 0.05, "all methods": {"on_each_member's_sign": {"agree": 7, "disagree": 0}, "on_each_pair's_order": {"agree": 1, "disagree": 0, "too_close_to_tell": 20}}, "one-shot HSE06 against r²SCAN+rVV10": {"on_each_member's_sign": {"agree": 7, "disagree": 0}, "on_each_pair's_order": {"agree": 1, "disagree": 0, "too_close_to_tell": 20}, "mean_difference": 0.716, "mean_absolute_difference_as_percent_of_the_mean_size": 9.4, "mean_absolute_difference_in_changes_between_members_as_percent_of_their_mean_size": null}, "HSE06 against r²SCAN+rVV10": {"on_each_member's_sign": {"agree": 3, "disagree": 0}, "on_each_pair's_order": {"agree": 0, "disagree": 0, "too_close_to_tell": 3}, "mean_difference": 0.683, "mean_absolute_difference_as_percent_of_the_mean_size": 9.0, "mean_absolute_difference_in_changes_between_members_as_percent_of_their_mean_size": null}}}, {"quantity": "the mean surface stress, in N/m", "methods_and_checks": ["Single points, in VASP unless another code is named, on r²SCAN+rVV10 structures that the learned potential PET-MAD searched, at 0 K with static nuclei. One-shot HSE06 is HSE06's energy and levels on r²SCAN+rVV10's orbitals, without self-consistency. It hasn't been checked against measurements. A search with twice the effort, from another seed, found a lower form, by over 0.02 J/m², in 0 of 40 bare films that keep their phase. The largest gain was 0.00 J/m², or 0% of their mean surface energy. The records give the forms so found, but a film with no such start may have missed as much."], "members": [{"member": "2 layers", "r²SCAN+rVV10": 5.15}, {"member": "3 layers", "r²SCAN+rVV10": 4.99}, {"member": "4 layers", "r²SCAN+rVV10": 4.94}, {"member": "5 layers", "r²SCAN+rVV10": 4.88}, {"member": "6 layers", "r²SCAN+rVV10": 4.92}, {"member": "8 layers", "r²SCAN+rVV10": 4.95}, {"member": "10 layers", "r²SCAN+rVV10": 5.16}]}]}